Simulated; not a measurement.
{"formula": "In2AlSb3", "space_group": "I-4m2", "property": "Seebeck coefficient against doping and temperature", "of": {"carriers": "holes"}, "method": {"name": "Boltzmann equation at a constant relaxation time, on r²SCAN's bands with spin–orbit coupling and without rVV10", "program": "The DFT code and BoltzTraP2 26.3.1", "known_error": "In our tests on 18 doped crystals with gaps under 1 eV in r²SCAN, it missed 76 measured coefficients by 24 μV/K in the median, and nine in ten by under 100. Our checks add no k-points between the lines that a note describes, so a value can occasionally be off by several times what they show, above all where many bands cross near an edge, as in a supercell."}, "notes": ["Each mass is that of one parabolic band with as many holes and the same conductivity or Seebeck coefficient. Those are of the holes alone, and count the undoped crystal's own among them.", "The values without an axis are for grains of all orientations side by side.", "While one sign of carrier conducts, the coefficient depends on how the relaxation time changes with energy, and not on its length. The second set of values has scattering in proportion to the density of states, which in doped crystals missed measurements by more, nearly always falling short, and sometimes had the wrong sign.", "Doping only moves the Fermi level in the static crystal's bands, which is crude at 10²¹ per cm³. Phonon drag and polarons are left out, and whether the crystal can be so doped or so heated isn't calculated.", "The remaining notes are on the crystal's structure and ground state.", "Without spin–orbit coupling, a narrow gap in r²SCAN+rVV10 of a compound of Sb, Te, Hg or Tl can be too wide as well as too narrow.", "With spin–orbit coupling a gap in r²SCAN+rVV10 is usually too narrow, so it needn't be nearer the real one than the gap without."], "caution": "Some of these results are doubtful; see the notes after them.", "structure": {"cell": {"a": 4.519, "c": 19.214}, "sites": [["In", "4e", 0, 0, 0.3365], ["Al", "2a", 0, 0, 0], ["Sb", "2c", 0, 0.5, 0.25], ["Sb", "4f", 0, 0.5, 0.5762]], "relaxed_in": "r²SCAN+rVV10", "starting_structure": "a calculated one, made by putting other elements into a structure from the Materials Project or the Crystallography Open Database and relaxing it with the learned potential PET-OMat"}, "values": {"net_doping_per_cm3": [1e+18, 1e+19, 1e+20, 1e+21], "seebeck_coefficient_microvolt_per_K": {"300 K": [354, 198, 81, null], "600 K": [491, 309, 146, 52], "900 K": [125, 366, 197, 75]}, "seebeck_coefficient_with_scattering_by_density_of_states_microvolt_per_K": {"300 K": [214, 79, 42, null], "600 K": [245, 188, 79, 9], "900 K": [-310, 134, 112, 19]}, "seebeck_coefficient_by_axis_microvolt_per_K": {"a": {"300 K": [342, 193, 81, null], "600 K": [487, 306, 146, 56], "900 K": [110, 366, 199, 82]}, "c": {"300 K": [386, 211, 80, null], "600 K": [500, 314, 145, 41], "900 K": [161, 368, 194, 60]}}, "conductivity_over_relaxation_time_1e18_per_ohm_m_s": {"300 K": [0.091, 0.79, 6.9, null], "600 K": [0.074, 0.72, 6.6, 50], "900 K": [0.13, 0.67, 6.2, 48]}, "conductivity_over_relaxation_time_by_axis_1e18_per_ohm_m_s": {"a": {"300 K": [0.1, 0.82, 7.0, null], "600 K": [0.077, 0.74, 6.7, 52], "900 K": [0.14, 0.69, 6.4, 51]}, "c": {"300 K": [0.074, 0.72, 6.6, null], "600 K": [0.068, 0.67, 6.3, 45], "900 K": [0.12, 0.63, 5.9, 42]}}, "undoped_seebeck_coefficient_microvolt_per_K": {"300 K": -617, "600 K": -325, "900 K": -243}, "undoped_seebeck_coefficient_with_scattering_by_density_of_states_microvolt_per_K": {"300 K": -831, "600 K": -416, "900 K": -284}, "undoped_seebeck_coefficient_by_axis_microvolt_per_K": {"a": {"300 K": -613, "600 K": -333, "900 K": -254}, "c": {"300 K": null, "600 K": -304, "900 K": -216}}, "undoped_conductivity_over_relaxation_time_1e18_per_ohm_m_s": {"300 K": 4.4e-05, "600 K": 0.017, "900 K": 0.16}, "undoped_conductivity_over_relaxation_time_by_axis_1e18_per_ohm_m_s": {"a": {"300 K": 4.8e-05, "600 K": 0.018, "900 K": 0.17}, "c": {"300 K": null, "600 K": 0.014, "900 K": 0.13}}, "undoped_carriers_of_each_sign_per_cm3": {"300 K": 67000000000000.0, "600 K": 3.3e+16, "900 K": 4.8e+17}, "fermi_level_below_the_valence_band_top_eV": {"300 K": [-0.03, 0.04, 0.17, null], "600 K": [-0.14, -0.02, 0.15, 0.49], "900 K": [-0.27, -0.1, 0.11, 0.47]}, "conductivity_mass_in_electron_masses": {"300 K": [0.31, 0.36, 0.41, null], "600 K": [0.38, 0.39, 0.43, 0.57], "900 K": [0.42, 0.43, 0.45, 0.59]}, "seebeck_mass_in_electron_masses": {"300 K": [0.34, 0.44, 0.6, null], "600 K": [0.52, 0.55, 0.63, 0.87], "900 K": [0.61, 0.62, 0.67, 0.87]}, "highest_power_factor_over_relaxation_time_1e10_W_per_m_K2_s": {"300 K": 4.6, "600 K": 15, "900 K": 29}, "doping_at_that_power_factor_per_cm3": {"300 K": 6e+19, "600 K": 2e+20, "900 K": 5e+20}, "seebeck_coefficient_at_that_power_factor_microvolt_per_K": {"300 K": 102, "600 K": 99, "900 K": 108}, "with_a_coefficient_of_at_least_100_microvolt_per_K": {"highest_power_factor_over_relaxation_time_1e10_W_per_m_K2_s": {"600 K": 15}, "doping_at_that_power_factor_per_cm3": {"600 K": 2e+20}, "seebeck_coefficient_at_that_power_factor_microvolt_per_K": {"600 K": 101}}, "gap_of_these_bands_eV": 0.49}, "ground_state": {"method": "r²SCAN+rVV10", "program": "dft", "energy_above_hull_meV_per_atom": 8, "magnetic_order": "none"}, "notes_on_the_results": {"notes": ["The undoped crystal's own electrons and holes change the coefficient by 10 μV/K or more up to 10¹⁹ per cm³ at 900 K, and the second set's often at heavier doping and lower temperature too. Those values hang on the gap, and on giving electrons and holes the same relaxation time. r²SCAN usually makes a gap too narrow. HSE06 gives these bands a gap of 0.70 eV.", "The bands have a gap of 0.49 eV, against a gap of 0.70 eV without spin–orbit coupling.", "Within 0.3 eV of their top, the valence bands have maxima at Γ (one valley) and at Γ (one valley, 0.08 eV lower).", "The sums count the calculated bands' states within 1.2 eV of the band edges, with BoltzTraP2's limit on the Fermi function's argument (fd._FD_XMAX) set to 60. For the second set, our script finds the mean squared velocity at each energy in bins of 0.005 meV, on up to eight randomly shifted k-meshes.", "BoltzTraP2 interpolated the bands from 457 k-points that symmetry leaves distinct, and misses further points near the edges by about 1 meV. The crystal's lattice planes lie up to 9.6 Å apart, so each k-point near a band edge was put on a line of 12 across the zone, at right angles to those planes. As a check, the sums were repeated with lines of half as many, and with a Fourier series that is smoother from one line to the next, each time with other random shifts. That changes the given tables of Seebeck coefficients and conductivities by 5% or less, with a coefficient's size taken as at least 86 μV/K and at most 500. Any that it changes by over 5%, or doesn't give, is null, as is an axis's coefficient wherever its conductivity is. So is any mass or power factor that rests on one, or itself changes by over 10%, or whose best doping isn't settled.", "The undoped values hang on the gap, and the coefficient above all on the assumption that electrons and holes have the same relaxation time. At 300 and 600 K they hold only for a perfect crystal, since a real one's defects can outnumber so few carriers.", "A Seebeck coefficient is also null where the Fermi level would lie over 0.5 eV beyond the gap, which wasn't calculated.", "The highest power factor is sought among the dopings of 10¹⁷ to 10²¹ per cm³ that give the coefficient the carriers' own sign, and leave the Fermi level within 0.5 eV of the gap. At 600 K its coefficient is under 100 μV/K in size, so the carriers' own conduction of heat would leave a poor thermoelectric."]}, "run_times": {"this_property": ["r²SCAN single point, 2 runs (6 atoms): 7 s (75 k-points) and 12 s (243 k-points) on 4 vCPUs (AMD EPYC).", "r²SCAN single point with band energies, 2 runs (6 atoms, 147 k-points): 8 s (bands at 3 k-points) and 18 s (bands at 65 k-points) on 4 vCPUs (AMD EPYC).", "r²SCAN+SOC single point with band energies, 3 runs (6 atoms, 100 k-points): from 12 s (bands at 30 k-points) to 24 s (bands at 91 k-points) on 16 vCPUs (AMD EPYC), summing to 57 s.", "r²SCAN+SOC single point with band energies, 3 runs (6 atoms, 100 k-points): from 27 s (bands at 15 k-points) to 3.0 min (bands at 139 k-points) on 4 vCPUs, summing to 5.0 min.", "BoltzTraP2, band interpolation and Boltzmann transport, 3 runs (6 atoms, 12 bands): from 15 s to 24 s (both of those: 457 irreducible k-points) on 4 vCPUs (AMD EPYC), summing to 59 s.", "BoltzTraP2, band interpolation and search for valleys (6 atoms, 12 bands, 184 irreducible k-points): 8 s on 4 vCPUs (AMD EPYC).", "Together these used 43 vCPU-minutes."]}}